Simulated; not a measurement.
{"formula": "TbPO4", "space_group": "I4_1/amd", "property": "the elastic constants, and the bulk, shear and Young's moduli", "method": {"name": "small strains, starting from the crystal as relaxed in AM05", "program": "VASP 6.6.1", "run_in": "AM05", "as_run": ["VASP strained the relaxed crystal, in AM05."], "by_quantity": ["bulk modulus: AM05, Hill's mean"], "in_general": "The cell is strained slightly along each independent direction, its atoms are relaxed, and the elastic constants are read from the stresses, in the ground state's own method and magnetic order. The moduli are Hill's means for a dense polycrystal at 0 K. They say how a perfect crystal gives at first, and nothing of when it yields or breaks. Our DFT code, VASP or ABINIT gives the forces and stresses, and our own scripts fit the constants to them. Outside our DFT code they also relax the atoms, and they correct VASP's stress for its cutoff.", "caveats": ["Our PAW files hold the 4f electrons of Tb in the core, as those of a trivalent ion, so its 4f moments and levels are left out unless a method treats that shell by name."]}, "notes": ["VASP strained the relaxed crystal, in AM05."], "caution": "Some of these results are doubtful; see the notes after them.", "values": {"bulk_modulus_in_GPa": 143, "shear_modulus_in_GPa": 61, "Young's_modulus_in_GPa": 161}, "structure": {"origin_choice": 2, "cell": {"a": 6.936, "c": 6.019}, "sites": [["Tb", "4a", 0, 0.75, 0.125], ["P", "4b", 0, 0.25, 0.375], ["O", "16h", 0, 0.0756, 0.2146]], "relaxed_in": "AM05", "starting_structure": "a measured one from the Crystallography Open Database"}, "notes_on_the_results": {"notes": ["Elastic constants in GPa (atoms relaxed under strains of about 1%, x along a and y in the plane of a and b): C₁₁ = 261, C₁₂ = 28.9, C₁₃ = 96.6, C₃₃ = 365, C₄₄ = 70.1, C₆₆ = 17.0.", "A polycrystal, by Hill's mean: bulk modulus 143 GPa, shear modulus 61.4 GPa, Young's modulus 161 GPa, Poisson's ratio 0.31. The crystal is so anisotropic that the mean is only a rough guide, since Reuss's and Voigt's bounds put the shear modulus between 47.1 and 75.8 GPa."]}, "run_times": {"this_calculation": ["The learned potential PET-OMat, finite-difference Hessian to precondition DFT's relaxation, 4 runs (12 atoms): 8 to 9 s each on 4 vCPUs (Intel Xeon), summing to 34 s.", "VASP, AM05 relaxation in a fixed cell for the elastic constants, 4 runs (12 atoms, 5×5×5 k-mesh): from 53 s (2 steps) to 2.7 min (3 steps) on 16 vCPUs, summing to 7.0 min.", "Together these used 1.9 vCPU-hours."]}}